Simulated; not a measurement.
{"film": "amorphous In–Ga–Zn oxide (In:Ga:Zn = 1:2:1)", "defect": "one H in an oxygen vacancy", "method": "Plane-wave PAW DFT in VASP 6.6.1, with the potentials In_d, Ga_d_GW, Zn, O and H, at 450 eV, in a periodic amorphous cell of about 72 metal atoms, made self-consistent at the one k-point (¼, ¼, ¼). Each run begins with a rough one in PBEsol, which in a charged cell gives a BRMIX warning, as it starts from neutral atoms. Every run is a single point at a structure that r²SCAN relaxed in our DFT code, in a cell that a learned potential had quenched. A defect's structure is a minimum from a search about one site. It needn't be the lowest there, nor its charge the stable one. The cell has one defect for about 100 O, and a uniform background cancels any charge. Its O are matched to the perfect film's by the least movement, which also names any vacant site, and a distance from the defect is from the nearest of that site and its H. r²SCAN and LAK are meta-GGAs, and HSE06 is a screened hybrid. A hyperfine coupling, as ESR or ENDOR sees it, is between the cell's one unpaired electron and a nucleus, with the atoms at rest, scalar relativity and no spin–orbit coupling. It has an isotropic (Fermi contact) part and a dipolar one, and its principal values include both. The core's polarisation is included for O, and left out for the metals. The nuclear g-factors are 5.586 for ¹H, −0.758 for ¹⁷O, 1.231 for ¹¹⁵In, 1.344 for ⁶⁹Ga and 0.350 for ⁶⁷Zn, from PySCF's table. An atom's spin is that within its own sphere, so the atoms' spins add up to less than one, and H's small sphere holds only about 37% of a neutral H atom's. The spread is the share of the atoms over which the spin lies, by the participation ratio of their spins' sizes. The pattern's standard deviation is that in field of all the ESR lines together, resolved splittings included, from the couplings of all the cell's In, Ga and H, taken as those isotopes, over all directions, at a g of 2 and in a much greater field. It isn't one line's width, and where one nucleus gives most of it, ESR may see separate lines. In, Ga and Zn count as bonded to O within 2.65, 2.35 and 2.5 Å, and to H within 2.45, 2.2 and 2.25, and H to O within 1.3.", "film's_making": "The film is modelled by 8 cubic, periodic and stoichiometric cells of 171 atoms, with no surface and no hydrogen of their own. A learned potential cooled each from a melt, at 10 K/ps from 1,900 to 700 K, at no pressure. r²SCAN relaxed the cells to zero pressure, though a cube keeps a shear stress of about 1 GPa, and aged them: it put a vacancy (neutral, and +2) or a proton at each O, or a hydride beside each metal atom, relaxed, undid that and relaxed again, and kept any form that was over 0.04 eV lower with no O–O or metal–metal bond. A wider search can still find lower ones. A sputtered or ALD film isn't made so, and its structure may differ.", "known_errors": "Such a form is almost never the stable one, and many sites have none. Of about 2,100, 99% lay over the mean of the two neighbouring charges in HSE06, and a neutral H atom by 1.7 to 3.2 eV. In eight small radicals in r²SCAN, each element's largest principal values were on average within 3% of those of PySCF with all electrons. In another, whose spin lies in a p orbital of O, r²SCAN's isotropic part there was 50% too large, and HSE06's 4%. At a Zn with spin in its d shell, the core's term that is left out can exceed the isotropic coupling. In six defects' cells in r²SCAN, four k-points moved the largest isotropic coupling by at most 3%, though in three the gap closed, so a larger cell, which wasn't tried, might not hold the electron so. LAK's and HSE06's values are at r²SCAN's structure, and would differ at their own. No second code has repeated a film.", "lab_check": "Against the largest principal values at ten nuclei, of interstitial Zn in ZnSe, H in CaF₂, muonium in MgO and the radicals ZnH, GaO and InO, HSE06's median miss was 5%, with eight within 30%, which passes our bars of 15% and three quarters. r²SCAN's was 5%, and LAK's 6%. But the only Ga and In among them, in GaO and InO, were 46 and 68% too small in HSE06, 30 and 44% in r²SCAN, and 10 and 12% in LAK. We found no measured coupling of a vacancy, or in a film.", "series": "Hyperfine couplings: single H atoms in oxygen vacancies in amorphous In–Ga–Zn oxide (In:Ga:Zn = 1:2:1)", "cell": {"name": "cell 6, site 119", "atoms_with_no_defect": "In18 Ga36 Zn18 O99", "side_Å": 13.02, "film's_density_g/cm³": 5.66}, "charge": "0", "hydrogen_is": "H on metal", "metals_about_the_vacant_site_in_the_perfect_film": "InGa2", "atoms_within_4_Å_of_the_defect_or_described_below,_by_their_numbers_in_this_cell,_xyz_in_Å": "the vacant site: -0.12 -0.64 -3.63; H 170: 0.00 0.00 0.00; Ga 25: 1.05 0.08 -1.16; In 14: -1.58 0.27 -3.76; Ga 39: -0.12 -2.43 -3.18; O 83: -0.01 0.96 -2.48; O 129: 1.42 -1.43 -2.32; O 134: -1.34 -0.14 1.85; Ga 53: -1.68 -1.49 0.56; O 133: 1.20 -2.68 -4.53; O 104: 2.48 -0.90 0.10; In 17: 2.51 -0.82 -4.13; Zn 55: 1.37 -1.87 1.41; O 169: -0.26 -2.65 0.57; In 4: -1.23 2.05 1.59; O 154: -1.86 -2.94 -3.67; O 157: -1.24 1.23 -5.64; O 87: 2.31 1.49 -1.20; O 140: -2.29 1.97 -0.18; O 95: -2.74 -1.06 -0.87; O 124: -0.74 -1.32 6.47; Ga 44: 0.16 0.39 6.39; O 159: 1.75 -0.64 -6.23; O 106: 2.42 1.34 -4.10; O 130: 0.15 3.30 0.30; Ga 33: 0.60 -2.54 -6.28; In 9: -0.99 2.73 -1.68; O 145: -3.56 -0.53 -3.88; O 75: -2.62 1.81 -2.79; Zn 57: 3.53 0.84 0.19; O 164: 0.14 -4.12 -2.42; O 121: 0.66 -1.65 3.29; Zn 64: -3.50 0.74 -1.14; Ga 34: -0.80 -0.64 3.62; Ga 23: 1.55 3.20 1.49; O 89: 0.39 2.62 2.81; Ga 49: 2.04 2.55 -2.68; In 3: 3.16 -2.45 -1.29", "about_this_form": ["In r²SCAN this form's highest filled level lies over the conduction edge or within 0.3 eV of it, so in a larger cell the band may take its electrons."], "electrons": "one more than O²⁻, OH⁻, H⁻ and H₂ need", "spin's_spread": {"r²SCAN": 0.061, "LAK": 0.056, "HSE06": 0.05}, "atom_with_the_most_spin_in_its_sphere": {"r²SCAN": "In 14", "LAK": "In 14", "HSE06": "In 14"}, "nuclei,_which_are_any_H_and_the_atoms_with_the_most_spin_or_contact_density": [{"nucleus": "¹H of atom 170", "neighbours_(and_how_many_O_each_metal_has)": "Ga at 1.57 Å (4 O); nearest O at 2.29 and 2.64 Å", "spin_in_s,_p_and_d": {"r²SCAN": "0.005 0.000 0.000", "LAK": "0.004 0.000 0.000", "HSE06": "0.004 0.000 0.000"}, "isotropic_coupling_MHz": {"r²SCAN": 18.3, "LAK": 15.5, "HSE06": 14.7}, "principal_values_MHz": {"r²SCAN": [17.3, 17.5, 20.0], "LAK": [14.5, 14.7, 17.3], "HSE06": [13.6, 13.8, 16.5]}}, {"nucleus": "¹¹⁵In of atom 14", "neighbours": "O at 2.09, 2.14, 2.14 and 2.14 Å; nearest metal Ga at 3.13 Å", "from_the_defect_Å": 1.73, "in_the_perfect_film": "O at 2.02, 2.04, 2.05 and 2.06 Å; nearest metal Ga at 3.21 Å", "moved_from_there_Å": 0.45, "spin_in_s,_p_and_d": {"r²SCAN": "0.071 0.051 0.008", "LAK": "0.076 0.058 0.007", "HSE06": "0.085 0.054 0.010"}, "isotropic_coupling_MHz": {"r²SCAN": 2163, "LAK": 2169, "HSE06": 2393}, "principal_values_MHz": {"r²SCAN": [2106, 2108, 2277], "LAK": [2104, 2107, 2297], "HSE06": [2328, 2331, 2522]}}, {"nucleus": "⁶⁹Ga of atom 39", "neighbours": "O at 1.87, 1.88, 1.90 and 2.02 Å; nearest metal Zn at 2.83 Å", "from_the_defect_Å": 1.85, "in_the_perfect_film": "O at 1.84, 1.85, 1.88 and 1.91 Å; nearest metal Zn at 2.88 Å", "moved_from_there_Å": 0.28, "spin_in_s,_p_and_d": {"r²SCAN": "0.044 0.041 0.012", "LAK": "0.045 0.041 0.011", "HSE06": "0.046 0.043 0.013"}, "isotropic_coupling_MHz": {"r²SCAN": 868, "LAK": 893, "HSE06": 885}, "principal_values_MHz": {"r²SCAN": [838, 841, 924], "LAK": [860, 862, 957], "HSE06": [853, 857, 944]}}, {"nucleus": "¹⁷O of atom 83", "neighbours_(and_how_many_O_each_metal_has)": "Ga at 1.92 Å (4 O), In at 2.14 Å (4 O), In at 2.17 Å (6 O)", "from_the_defect_Å": 1.97, "in_the_perfect_film": "Ga at 1.81 Å (4 O), Ga at 1.88 Å (4 O), In at 2.30 Å (6 O)", "moved_from_there_Å": 1.81, "spin_in_s,_p_and_d": {"r²SCAN": "0.007 0.080 0.000", "LAK": "0.008 0.082 0.000", "HSE06": "0.009 0.081 0.000"}, "isotropic_coupling_MHz": {"r²SCAN": -66, "LAK": -71, "HSE06": -71}, "principal_values_MHz": {"r²SCAN": [-50, -51, -96], "LAK": [-56, -56, -100], "HSE06": [-54, -55, -103]}}, {"nucleus": "¹⁷O of atom 154", "neighbours_(and_how_many_O_each_metal_has)": "Ga at 1.85 Å (4 O), Ga at 1.88 Å (4 O), Zn at 2.05 Å (5 O)", "from_the_defect_Å": 2.89, "in_the_perfect_film": "Ga at 1.85 Å (4 O), Ga at 1.86 Å (4 O), Zn at 2.07 Å (5 O)", "moved_from_there_Å": 0.21, "spin_in_s,_p_and_d": {"r²SCAN": "0.011 0.056 0.000", "LAK": "0.011 0.062 0.000", "HSE06": "0.011 0.055 0.000"}, "isotropic_coupling_MHz": {"r²SCAN": -98, "LAK": -103, "HSE06": -101}, "principal_values_MHz": {"r²SCAN": [-87, -87, -120], "LAK": [-91, -92, -125], "HSE06": [-90, -90, -124]}}, {"nucleus": "¹¹⁵In of atom 3", "neighbours": "O at 2.11, 2.19, 2.19, 2.26, 2.29 and 2.35 Å; nearest metal Ga at 3.12 Å", "from_the_defect_Å": 4.2, "in_the_perfect_film": "O at 2.08, 2.10, 2.14, 2.21, 2.35 and 2.48 Å; nearest metal Ga at 3.09 Å", "moved_from_there_Å": 0.28, "spin_in_s,_p_and_d": {"r²SCAN": "0.005 0.002 0.000", "LAK": "0.005 0.002 0.000", "HSE06": "0.005 0.002 0.000"}, "isotropic_coupling_MHz": {"r²SCAN": 165, "LAK": 133, "HSE06": 136}, "principal_values_MHz": {"r²SCAN": [162, 162, 170], "LAK": [130, 130, 138], "HSE06": [133, 134, 142]}}, {"nucleus": "¹¹⁵In of atom 17", "neighbours": "O at 2.16, 2.20, 2.21, 2.24, 2.32 and 2.34 Å; nearest metal Ga at 3.06 Å", "from_the_defect_Å": 2.68, "in_the_perfect_film": "O at 2.11, 2.16, 2.18, 2.25, 2.27 and 2.32 Å; nearest metal Ga at 3.04 Å", "moved_from_there_Å": 0.42, "spin_in_s,_p_and_d": {"r²SCAN": "0.005 0.000 0.000", "LAK": "0.004 -0.001 0.000", "HSE06": "0.005 0.000 0.000"}, "isotropic_coupling_MHz": {"r²SCAN": 167, "LAK": 125, "HSE06": 144}, "principal_values_MHz": {"r²SCAN": [167, 167, 168], "LAK": [124, 125, 126], "HSE06": [143, 143, 145]}}], "ESR_pattern's_standard_deviation_mT": {"whole": {"r²SCAN": 226.6, "LAK": 226.7, "HSE06": 249.4}, "without_the_nucleus_that_adds_most": {"r²SCAN": 45.0, "LAK": 42.0, "HSE06": 42.2}}, "run_times": ["r²SCAN single point with spin, and hyperfine couplings, in VASP (171 atoms): 1,854 s on 16 vCPUs (Intel Xeon).", "LAK single point with spin, and hyperfine couplings, in VASP (171 atoms): 2,137 s on 16 vCPUs (Intel Xeon).", "HSE06 single point with spin, and hyperfine couplings, in VASP (171 atoms): 3,847 s on 32 vCPUs (AMD EPYC)."]}